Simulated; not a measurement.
{"film": "NiAl", "face": "NiAl(100)", "precursor": "Ni(tmeda)Cl2", "co_reactants": ["Al(CH3CH(CH2)CH3)3"], "abbreviations": {"CH3CH(CH2)CH3": "isobutyl, C4H9", "tmeda": "tetramethylethylenediamine, C6H16N2"}, "about": "A calculated cycle of thermal atomic layer deposition (ALD), in growth on one face of the film itself, so it says nothing of nucleation on another material. Its values are calculated, and use a measurement only where they say so. The precursor and the process may never have been tried, and volatility wasn't calculated. * marks an adsorbed species, (g) a gas and (s) a solid. Formulas show which atoms are joined, and no multiple bonds.", "caveat": "In rev-vdW-DF2's tests of this slab with Cl, CO and an adatom, a finer k-mesh than the energies' moved an energy of adsorption by up to 0.02 eV (1.4%), a wider cell (where the site was the same) by 0.007 eV (0.4%), and more held layers by 0.03 eV (1.9%), where the percentages are of those energies' mean size.", "series": ["Thermal ALD on NiAl(100) with Al(CH3CH(CH2)CH3)3, in which the metal's precursor changes", "Thermal ALD on NiAl(100) from Ni(tmeda)Cl2, in which the co-reactant changes", "Thermal ALD from Ni(tmeda)Cl2 and Al(CH3CH(CH2)CH3)3, in which the film or its face changes"], "conditions": "Ni(tmeda)Cl2 at 10 Pa for 2 s, then Al(CH3CH(CH2)CH3)3 at 100 Pa for 10 s, each followed by 5 s in vacuum.", "method": {"slab": "The slab was cut from the crystal at rev-vdW-DF2's lattice (a = 2.881 Å), and is 8.6 Å thick, with its lowest 57% of atoms held and Al outermost. In rev-vdW-DF2 its surface energy is 26% above that of the lowest face that was tried, (110), at chemical potentials midway between those of the film's equilibria with its two neighbouring solids.", "dft": "Plane-wave PAW DFT in our DFT code. Each adsorbed fragment and each step was calculated alone on a slab about 11 to 14 Å wide. Learned potentials proposed poses and paths, and rev-vdW-DF2 gave the structures and the adsorbates' harmonic vibrations. r²SCAN+rVV10, optB88-vdW and RPBE are single points on those. optB88-vdW is close kin to rev-vdW-DF2, so their agreement shows little. RPBE has no dispersion, and can leave a molecule unbound on those structures, which acts as a false barrier to its landing, so its kinetics means little for bulky precursors.", "network": "The steps were listed by rule: the loss of each ligand, the scissions of small fragments, chosen transfers of H and of ligands, and the ways to volatile products. A step outside that list may be faster. A metal complex or silane that any of our cycles doses is taken only in the pose in which it lands, even where a step makes it on the face. Some have a form that is lower by 0.2 to about 2 eV, so such a step can be far too slow. A larger ligand breaks down only by the one or two routes that a rough search with the learned potential PET-MAD found easiest, and takes H in one order. That choice matters: for one Ru precursor, adding other cycles' carbon fragments cut the growth 7 to 600 times, and the precursor's own deposition thousands of times. The co-reactant by itself runs on all this cycle's steps, which depend on the precursor's ligands, so its own deposit, and whether growth counts as self-limited, can differ greatly between cycles on one face.", "rates": "Harmonic transition-state theory, on the adsorbates' own modes less a saddle's lowest, with those under 50 cm⁻¹ raised to that, and ideal gases with their full entropy. There's no tunnelling, and equivalent paths count once. Diffusion and a molecule's landing in its adsorbed state are assumed to have no barrier. An atom joins or leaves a solid, with no barrier, as a bare adatom. On a flat face a lone one usually lies well above the solid, so the last ligand may leave more easily at a real step or island. A metal atom can also do so with one of the face's O, as at a kink, and in a further run with one halogen. Either can give etching, which may or may not be real. Where DFT's layers of a compound film's own elements, or of Al or Zn, gather into islands, atoms also pass straight between those and the solids, which can speed etching as well as growth, though a step's values are a lone adatom's. Other atoms first have to leave theirs.", "simulation": "Our own mean-field rate equations, with 15 sites a nm² and nothing fitted to measurements, ran from the clean face for up to 100 cycles. Residues can go on building up for thousands, so even a growth that isn't marked as still changing may later fall, or stop. By-products never return, one with a metal, Si or B but no C or H leaves no faster than its vapour pressure in that functional allows (where it isn't also a reactant, and the calculated solids and 100 Pa of O2 can make it up; RPBE's is often many powers of ten above the others', and can give false etching), and the face keeps its structure. In a cycle, residues stay on top and block the face, and a solid that their chemical potentials favour is only noted. The precursor was also run by itself, on the steps that all its cycles on this face share, and once more with its metal's carbides, nitrides, oxides and phosphides free to grow and one atomic layer of the film within reach. Any carbon of its own can also become graphite, with no barrier, in a third such run, and in no other. In those three its own O, and its N except on a nitride, are crowded as its other fragments are. No other solid has a surface of its own, so the model can miss the growth of an oxide that ends a real window. The cycles ended sooner only where they repeated exactly, or were very slow to integrate. Any others are marked as still changing if their deposit varied by over 5% plus 0.005 atoms a nm² in the last 30, unless they swing. A swing's mean can depend on the time steps. The metal and each calculated compound of the film's two elements can grow, with no barrier to nucleation or to mixing, though a bare metal atom reaches a compound only through its pure solid, and one atomic layer of the earlier film can react in each cycle, or in the whole of a reactant's run by itself. Many windows rest on that depth. Bare foreign adatoms that are under 1e-20 a site name no solid, unless the face also holds islands of them, or bare carbon chains.", "crowding": "A fragment's binding weakens as in DFT's layers of it, or of one with the same two or more atoms other than H, and steeply beyond the densest, which a small cell can make too sharp for a large ligand. Any other, and NH3, is raised by the layer's spreading pressure times its van der Waals footprint, and if it's volatile by at most its binding. Any attraction in DFT's layers is left out, unless single atoms gather into islands. A gas with a calculated vapour pressure counts as volatile above 1e-4 Pa, a sharp switch that can itself start or stop the growth. Only this cycle's own layers lend their curves, so another cycle on this face may crowd the same fragment differently. A molecule that may lie on top of the layer takes almost no room, so one that evaporates slowly can pile up past a layer. A metal complex's saddle is raised as its reactants are, and any other by the mean of its two sides. There are no hydrogen bonds between unlike species, so NH3 and H2O are hindered too much. In 5678 of our rev-vdW-DF2 calculations of a fragment or a saddle in a layer of another, made after this rule was chosen, the mean rise was 0.52 eV, and 0.80 eV by this rule, whose mean error was 0.50 eV (77% of the rises' mean size). 40% of those layers were of O, CO, Cl or F, and 75% on pure metals. A full layer can jam, since a step's products need their whole size in it, which can give a false lack of growth. Growth can be very sensitive to those sizes: making one residue 7% smaller cut one cycle's a hundredfold, and giving fragments that differ only in H their own sizes, in place of one, moved some onsets by over 200 K, in several functionals alike. The model also assumes that H crowds only H, that bare metal atoms crowd only each other, that a co-reactant's own O, N, halogen, Si, B, Al or Zn species crowd only each other (but for O beside a halide or oxide precursor), and that all the rest crowd each other. In DFT's layers those groups do crowd each other. The assumption stands in for a real layer's defects and for reactions on top of it, so the groups' amounts can add up to more than a real face holds. One further run has a single group. Where a layer was calculated in two cells, and its lone fragment binds more strongly in the wider one than in the narrower, that gain is left out, as is any smaller repulsion."}, "checks_against_measurements": ["This model missed our pass mark against published processes (70% of each outcome right, and temperatures within 50 K, better than guessing their median and 75% in order). So did an earlier version, whose cases guided its changes. It ran at its own doses, on flat faces, and is fitted to no case, but wasn't built blind to any. Growth counted, self-limited or not, at any temperature that the paper tried, unless one foreign solid stayed favoured. The figures are rev-vdW-DF2's. Its new cases are too few for a pass. Of 6 processes that grew the metal, it grew it in 3, but all of those are just old cases with one more dose. In 6 that grew an oxide or a nitride, it grew no metal, but nothing else either. For 7 precursors, its temperatures of decomposition were a mean 219 K from the published ones (42% of the absolute temperature; +162 K with its sign), or 120 K (23%; +40 K) if their carbon can become graphite, against 85 K for guessing their median. Many of the published ones are only upper bounds, and one is disputed. On the old cases, which are no test of the changes, it grew the metal in 19 of the 24 that did (RPBE in 4, and rev-vdW-DF2 in 2 if every adsorbate crowds every other), and wrongly in 3 of the 11 that didn't. It was off by 78 K (16%; +58 K) in 18 lowest reported temperatures of growth, against 47 K for guessing, and by 267 K (50%; +255 K) in 8 of decomposition, or 126 K (24%; +37 K) with graphite, against 86 K. Temperatures outside 50 to 650 °C count as those ends, and without graphite 9 of the 15 precursors didn't decompose below 650 °C. Most of the processes that grew the metal burn the ligands of Ru, Rh or Ir, and none confirms the model's growth from a chloride, or of a silicide or an aluminide.", "The model also missed our pass mark on published processes for Co, Cu, Ni, Pt, W and four nitrides, with no silicide or aluminide among them. They were listed beforehand, but the model was then changed after runs on closely related cycles, and a few weren't calculated. In rev-vdW-DF2 it grew the metal in 13 of 15 that did (7 if every adsorbate crowds every other, and 4 in RPBE), though two of those were only a Cu precursor's own decomposition. The count stayed at 13 until more of nitrogen's steps were added, which made it 14, but that came after these results had been seen, so the gain is no test. It grew the metal in just 2 of 12 more that had been set aside as poorer tests. It grew a conducting nitride in 2 of 10 that did, and only from 450 °C. Of 28 that gave an oxide, another nitride or nothing, it wrongly grew the conductor in 11 (4 with that crowding), and nothing in 14. With O₂ or O₃ as the only co-reactant, all 12 processes of Co, Cu, Ni and W really gave oxides, but it gave the metal in 7. It was off by a mean 122 K (23% of the absolute temperature; +89 K with its sign) in 11 lowest reported temperatures of growth, most of all on the nitrides, against 79 K for guessing their median. In 11 temperatures of decomposition, many only bounds and none on Cu or Ni, it was off by 264 K (51%; +264 K), or 135 K (26%; +84 K) with graphite, against 66 K. Those figures count as 650 °C the 2 that didn't grow below that, and the 7 that didn't decompose (1 with graphite).", "Against the tabulated enthalpies of 26 whole reactions of 12 precursors (halides, carbonyls and RuO₄), for each molecule of precursor, the mean absolute error was 1.57 eV (47% of the mean size) in rev-vdW-DF2, 1.59 (47%) in r²SCAN+rVV10, 1.94 (57%) in optB88-vdW and 1.76 (52%) in RPBE. Every one was too far uphill in every method, so the methods' spread doesn't show this error. VASP repeated three of them in all but RPBE, and was a further 0.05 to 0.36 eV uphill (2% to 13% of the error). In rev-vdW-DF2, 93 differences between them of over 0.3 eV (5.1 on average) were 15% off, and 95% had the right sign. So rev-vdW-DF2 missed our pass mark (0.5 eV and 15%). For 3 that burn two precursors' ligands, the mean absolute error was 5.53 eV (8.9% of the mean size) in rev-vdW-DF2, 4.46 (7.1%) in r²SCAN+rVV10, 5.67 (9.1%) in optB88-vdW and 4.88 (7.8%) in RPBE. So rev-vdW-DF2 missed our pass mark (the same).", "Against 15 barriers of small molecules on Ru, Rh, Ir and NiAl, derived from measurements (three are those of functionals that match molecular beams, one of them RPBE), the mean absolute error was 0.41 eV (46% of the mean size) in rev-vdW-DF2, 0.50 (55%) in r²SCAN+rVV10, 0.35 (39%) in optB88-vdW and 0.16 (18%) in RPBE. On average rev-vdW-DF2 put the 7 from the gas 0.56 eV (77%) too low, the 5 splittings on the surface 0.29 eV (31%) too low and the 3 recombinations 0.28 eV (22%) too high. In rev-vdW-DF2, 29 differences between them of over 0.2 eV (0.87 on average) were 58% off, and 86% had the right sign. So rev-vdW-DF2 missed our pass mark (0.2 eV and 25%, with differences under 50% off and 85% right in sign). RPBE met it. Trends between faces are barely tested. No measured case had a halogen, a precursor or a large ligand, or was on Mo or a silicide.", "Against 9 binding energies of H, O and small molecules on Ru, Rh and Ir, derived from measurements, the mean absolute error was 0.33 eV (29% of the mean size) in rev-vdW-DF2, 0.49 (43%) in r²SCAN+rVV10, 0.33 (29%) in optB88-vdW and 0.29 (25%) in RPBE. In rev-vdW-DF2, all of them were too strong. RPBE's error is mostly that of NH₃ and two alkanes, which it binds too weakly or not at all. In rev-vdW-DF2, 7 differences between them of over 0.2 eV (0.61 on average) were 25% off, and 100% had the right sign. So rev-vdW-DF2 missed our pass mark (0.2 eV and 25%, with differences under 50% off and 85% right in sign). Trends between faces are barely tested. No measured case had a halogen, a precursor or a large ligand, or was on Mo or a compound."], "this_network": {"fragments": 103, "steps": {"with a saddle": 135, "with no saddle on their lowest proposed path": 7, "with an estimated top": 7, "dropped, since a fragment of theirs falls apart by itself": 3, "left out for want of a value": 1}, "layers": 17, "left_out": ["AlCl* + H* → Al* + HCl*"]}, "how_steps_are_given": "Each functional's list is the reaction energy and the barrier (electronic, in eV), and log10 of the rate constant per second at 200, 300 and 400 °C. All are for the bare face, and count from reactants that lie apart, so crowding changes them. A rate is the constant times each reactant's coverage, and a landing's is for one site at its dose's pressure. The bonds and the prefactor are rev-vdW-DF2's, and the prefactor goes with the electronic barrier at 300 °C. The lists of fastest steps rank only scissions, chosen transfers and desorption, and not additions or most other reverse steps, which may be faster.", "cycle": {"simulation": "rev-vdW-DF2's at 375 °C", "outcome": "growth, off the film's composition, with solid C favoured; the co-reactant by itself, from the clean face, goes on depositing its own metal", "its mean cycle's balance for each Ni atom, to two figures, without traces but with side reactions, which an endless supply of gas can make huge": "3 Al(CH3CH(CH2)CH3)3(g) + Ni(tmeda)Cl2(g) → 0.45 Ni2Al3(s) + 0.022 Ni3Al4(s) + 0.033 NiAl3(s) + 0.61 Al(CH3CH(CH2)CH3)2Cl(g) + 0.51 Al(CH3CH(CH2)CH3)Cl2(g) + 0.36 AlCl(g) + 0.88 tmeda(g) + 0.083 CH3N(CH3)CH2CHNCH3(g) + 7.3 CH3C(CH2)CH3(g) + 3.8 H2(g)", "route": "One closed route along that cycle's net flows, for one unit of Ni2Al3. Others run beside it, so its net reaction needn't be the balance.", "net": {"reaction": "5 Al(CH3CH(CH2)CH3)3(g) + 2 Ni(tmeda)Cl2(g) → Ni2Al3(s) + 2 Al(CH3CH(CH2)CH3)Cl2(g) + 2 tmeda(g) + 13 CH3C(CH2)CH3(g) + 13/2 H2(g)", "electronic energy, and free energy at 200, 300 and 400 °C with each gas at 1 bar, in eV": {"rev-vdW-DF2": [2.74, -11.35, -13.85, -16.36], "r²SCAN+rVV10": [5.23, -8.86, -11.36, -13.87], "optB88-vdW": [3.3, -10.79, -13.29, -15.8], "RPBE": [-0.7, -14.79, -17.29, -19.8]}, "agreement": "The functionals agree on the sign at 300 °C, where they differ by up to 5.93 eV, or 43% of its mean size.", "by_other_methods": {"about": "Enthalpy at 298 K, partly from measurement. The gases and the solid's free atoms are in each method, in Gaussians, with rev-vdW-DF2's vibrations. The atoms condense by their elements' measured enthalpies of sublimation (CRC Handbook, 2000), and a compound forms from its elements in rev-vdW-DF2. It has no spin–orbit coupling, whose lowering of a heavy atom would put deposition further downhill. No rate or simulation uses it. Against the tabulated enthalpies of 12 reductions of gaseous halides and oxides by H₂, the mean absolute error was 0.46 eV (20% of the mean size) in ωB97M-V, 0.55 (23%) in ωB97M(2) and 0.35 (15%) in CCSD(T). So ωB97M-V missed our pass mark (0.5 eV and 15%). On the 26 reactions by which the slabs' methods were checked, the mean absolute error was 0.72 eV (21% of the mean size) in ωB97M-V, 0.85 (25%) in ωB97M(2) and 0.32 (9.4%) in CCSD(T). On the 3 that burn ligands, the mean absolute error was 1.68 eV (2.7% of the mean size) in ωB97M-V, 1.68 (2.7%) in ωB97M(2) and 0.32 (2.1%) in CCSD(T) (on the 1 that gave a value). No scored case had Rh or Ir. The double hybrid ωB97M(2) can break down on Ni and Co complexes: it gives 4.0 eV for Ni(CO)4 → Ni + 4 CO, over twice CCSD(T)'s 1.9. No scored case had Co.", "enthalpy_at_25_°C_eV": {"CCSD(T)": 3.5, "ωB97M-V": 3.67, "ωB97M(2)": 4.14}}}, "doses": [{"dose": "Ni(tmeda)Cl2", "sum": "2 Ni(tmeda)Cl2(g) + Al(CH3CH(CH2)CH3)* + 5 Al* → Ni2Al3(s) + Al(CH3CH(CH2)CH3)Cl2(g) + 2 AlCl* + 2 tmeda(g)", "steps": [{"step": "Ni(tmeda)Cl2(g) → Ni(tmeda)Cl2*", "times": "2", "rev-vdW-DF2": [-5.21, 0.0, 3.7, 3.7, 3.6], "r²SCAN+rVV10": [-4.85, 0.0, 3.7, 3.7, 3.6], "optB88-vdW": [-5.31, 0.0, 3.7, 3.7, 3.6], "RPBE": [-3.3, 0.0, 3.7, 3.7, 3.6]}, {"step": "Ni(tmeda)Cl2* + Al* → Ni(tmeda)Cl* + AlCl*", "times": "2", "rev-vdW-DF2": [-0.01, 0.61, 5.9, 7.0, 7.8], "r²SCAN+rVV10": [0.09, 0.74, 4.5, 5.9, 6.9], "optB88-vdW": [-0.02, 0.64, 5.6, 6.8, 7.6], "RPBE": [-0.39, 0.75, 4.4, 5.8, 6.8], "bonds_at_the_saddle": "Ni–Cl 4.22 Å, Cl–Al 2.69 Å", "log10_prefactor": 12.4}, {"step": "Ni(tmeda)Cl* → Ni(tmeda)* + Cl*", "times": "2", "rev-vdW-DF2": [-0.1, 0.17, 10.8, 11.1, 11.3], "r²SCAN+rVV10": [-0.02, 0.23, 10.1, 10.5, 10.8], "optB88-vdW": [-0.11, 0.16, 10.9, 11.2, 11.4], "RPBE": [-0.14, 0.16, 10.9, 11.2, 11.4], "bonds_at_the_saddle": "Ni–Cl 3.17 Å", "log10_prefactor": 12.6}, {"step": "Ni(tmeda)* → Ni* + tmeda*", "times": "2", "rev-vdW-DF2": [0.25, 0.81, 5.4, 6.8, 7.9], "r²SCAN+rVV10": [0.38, 0.92, 4.2, 5.9, 7.0], "optB88-vdW": [0.23, 0.78, 5.8, 7.2, 8.1], "RPBE": [0.28, 0.65, 7.1, 8.2, 9.1], "bonds_at_the_saddle": "Ni–N 2.91 Å", "log10_prefactor": 14.0}, {"step": "tmeda* → tmeda(g)", "times": "2", "rev-vdW-DF2": [1.74, 1.74, 1.8, 4.9, 7.0], "r²SCAN+rVV10": [1.89, 1.89, 0.3, 3.6, 5.9], "optB88-vdW": [1.83, 1.83, 1.0, 4.1, 6.3], "RPBE": [0.17, 0.17, 13.0, 13.1, 13.1], "log10_prefactor": 20.2}, {"step": "Al(CH3CH(CH2)CH3)* + Cl* → Al(CH3CH(CH2)CH3)Cl*", "rev-vdW-DF2": [0.55, 0.66, 5.8, 7.1, 7.9], "r²SCAN+rVV10": [0.6, 0.77, 4.6, 6.1, 7.1], "optB88-vdW": [0.54, 0.63, 6.2, 7.3, 8.1], "RPBE": [0.66, 0.74, 5.0, 6.4, 7.3], "bonds_at_the_saddle": "Al–Cl 2.96 Å", "log10_prefactor": 12.8}, {"step": "Al(CH3CH(CH2)CH3)Cl* + Cl* → Al(CH3CH(CH2)CH3)Cl2*", "rev-vdW-DF2": [-0.03, 0.2, 10.6, 10.9, 11.2], "r²SCAN+rVV10": [-0.06, 0.23, 10.2, 10.6, 10.9], "optB88-vdW": [-0.07, 0.15, 11.0, 11.3, 11.5], "RPBE": [0.04, 0.24, 10.1, 10.6, 10.9], "bonds_at_the_saddle": "Al–Cl 3.31 Å", "log10_prefactor": 12.7}, {"step": "Al(CH3CH(CH2)CH3)Cl2* → Al(CH3CH(CH2)CH3)Cl2(g)", "rev-vdW-DF2": [2.71, 2.71, -10.0, -5.2, -1.8], "r²SCAN+rVV10": [2.88, 2.88, -11.9, -6.7, -3.1], "optB88-vdW": [2.82, 2.82, -11.2, -6.1, -2.6], "RPBE": [1.59, 1.59, 1.9, 4.7, 6.6], "log10_prefactor": 18.6}, {"step": "Ni* → Ni(s)", "times": "2", "reaction_energy_eV": {"rev-vdW-DF2": 0.21, "r²SCAN+rVV10": -0.05, "optB88-vdW": 0.28, "RPBE": 0.38}}, {"step": "1/3 Ni(s) + Al* → 1/3 NiAl3(s)", "times": "6", "reaction_energy_eV": {"rev-vdW-DF2": -0.03, "r²SCAN+rVV10": -0.04, "optB88-vdW": 0.03, "RPBE": -0.04}}, {"step": "2/3 NiAl3(s) → 1/3 Ni2Al3(s) + Al*", "times": "3", "reaction_energy_eV": {"rev-vdW-DF2": -0.45, "r²SCAN+rVV10": -0.46, "optB88-vdW": -0.53, "RPBE": -0.43}}]}, {"dose": "Al(CH3CH(CH2)CH3)3", "sum": "5 Al(CH3CH(CH2)CH3)3(g) + 2 AlCl* → Al(CH3CH(CH2)CH3)Cl2(g) + Al(CH3CH(CH2)CH3)* + 5 Al* + 13 CH3C(CH2)CH3(g) + 13/2 H2(g)", "steps": [{"step": "Al(CH3CH(CH2)CH3)3(g) → Al(CH3CH(CH2)CH3)3*", "times": "5", "rev-vdW-DF2": [-1.78, 0.0, 4.8, 4.7, 4.7], "r²SCAN+rVV10": [-1.91, 0.0, 4.8, 4.7, 4.7], "optB88-vdW": [-1.93, 0.0, 4.8, 4.7, 4.7], "RPBE": [0.15, 0.15, -3.0, -2.7, -2.4]}, {"step": "Al(CH3CH(CH2)CH3)3* → Al(CH3CH(CH2)CH3)2* + CH3CH(CH2)CH3*", "times": "5", "rev-vdW-DF2": [-0.98, 0.03, 12.3, 12.3, 12.4], "r²SCAN+rVV10": [-1.02, 0.07, 11.8, 12.0, 12.1], "optB88-vdW": [-0.91, 0.02, 12.4, 12.4, 12.5], "RPBE": [-1.28, 0.0, 13.0, 12.9, 12.9], "bonds_at_the_saddle": "Al–C 2.56 Å", "log10_prefactor": 12.6}, {"step": "Al(CH3CH(CH2)CH3)2* → Al(CH3CH(CH2)CH3)* + CH3CH(CH2)CH3*", "times": "5", "rev-vdW-DF2": [-0.84, 0.16, 10.9, 11.2, 11.5], "r²SCAN+rVV10": [-0.83, 0.22, 10.3, 10.7, 11.0], "optB88-vdW": [-0.87, 0.14, 11.2, 11.4, 11.6], "RPBE": [-1.08, 0.1, 11.6, 11.8, 11.9], "bonds_at_the_saddle": "Al–C 2.68 Å", "log10_prefactor": 12.7}, {"step": "Al(CH3CH(CH2)CH3)* → Al* + CH3CH(CH2)CH3*", "times": "3", "rev-vdW-DF2": [-0.28, 0.68, 5.5, 6.7, 7.5], "r²SCAN+rVV10": [-0.34, 0.7, 5.3, 6.5, 7.4], "optB88-vdW": [-0.27, 0.74, 4.9, 6.2, 7.1], "RPBE": [0.06, 1.11, 1.0, 3.0, 4.4], "bonds_at_the_saddle": "Al–C 2.61 Å", "log10_prefactor": 12.7}, {"step": "CH3CH(CH2)CH3* → CH3C(CH2)CH3* + H*", "times": "13", "rev-vdW-DF2": [-0.3, 0.74, 6.1, 7.4, 8.2], "r²SCAN+rVV10": [-0.28, 0.78, 5.7, 7.0, 7.9], "optB88-vdW": [-0.36, 0.73, 6.2, 7.4, 8.3], "RPBE": [-0.08, 0.82, 5.3, 6.7, 7.6], "bonds_at_the_saddle": "C–H 2.00 Å", "log10_prefactor": 13.9}, {"step": "CH3C(CH2)CH3* → CH3C(CH2)CH3(g)", "times": "13", "rev-vdW-DF2": [1.6, 1.6, 0.7, 3.6, 5.6], "r²SCAN+rVV10": [1.68, 1.68, -0.3, 2.8, 4.9], "optB88-vdW": [1.67, 1.67, -0.1, 2.9, 5.0], "RPBE": [0.68, 0.68, 10.4, 11.6, 12.4], "log10_prefactor": 17.6}, {"step": "AlCl* → Al* + Cl*", "times": "2", "rev-vdW-DF2": [-0.31, 0.47, 7.3, 8.2, 8.8], "r²SCAN+rVV10": [-0.38, 0.57, 6.3, 7.3, 8.1], "optB88-vdW": [-0.29, 0.5, 7.0, 7.9, 8.6], "RPBE": [-0.03, 0.78, 4.0, 5.5, 6.5], "bonds_at_the_saddle": "Al–Cl 3.07 Å", "log10_prefactor": 12.3}, {"step": "Al(CH3CH(CH2)CH3)* + Cl* → Al(CH3CH(CH2)CH3)Cl*", "values": "as above"}, {"step": "Al(CH3CH(CH2)CH3)Cl* + Cl* → Al(CH3CH(CH2)CH3)Cl2*", "values": "as above"}, {"step": "Al(CH3CH(CH2)CH3)Cl2* → Al(CH3CH(CH2)CH3)Cl2(g)", "values": "as above"}, {"step": "2 H* → H2*", "times": "13/2", "rev-vdW-DF2": [1.0, 1.2, 0.7, 2.9, 4.5], "r²SCAN+rVV10": [1.13, 1.35, -0.9, 1.6, 3.4], "optB88-vdW": [1.07, 1.28, -0.2, 2.2, 3.9], "RPBE": [0.84, 1.16, 1.1, 3.3, 4.8], "bonds_at_the_saddle": "H–H 0.83 Å", "log10_prefactor": 13.5}, {"step": "H2* → H2(g)", "times": "13/2", "rev-vdW-DF2": [0.04, 0.04, 11.3, 11.2, 11.1], "r²SCAN+rVV10": [0.03, 0.03, 11.4, 11.3, 11.2], "optB88-vdW": [0.05, 0.05, 11.2, 11.1, 11.0], "RPBE": [0.0, 0.0, 11.7, 11.5, 11.4], "log10_prefactor": 11.5}]}]}, "competing_reactions": {"fastest_steps_of_each_reactant_and_ligand": {"Ni(tmeda)Cl2*": [{"step": "Ni(tmeda)Cl2* → Ni(tmeda)Cl* + Cl*", "rev-vdW-DF2": [-0.32, 0.1, 11.6, 11.7, 11.9], "r²SCAN+rVV10": [-0.29, 0.16, 10.9, 11.2, 11.4], "optB88-vdW": [-0.3, 0.09, 11.6, 11.8, 11.9], "RPBE": [-0.42, 0.08, 11.8, 11.9, 12.0], "bonds_at_the_saddle": "Ni–Cl 3.23 Å", "log10_prefactor": 12.6}, {"step": "Ni(tmeda)Cl2* → NiCl2* + tmeda*", "note": "Its lowest proposed path had no saddle. Any further barrier is the height of a pose on that path over the lowest one.", "rev-vdW-DF2": [0.0, 0.34, 10.1, 10.8, 11.3], "r²SCAN+rVV10": [0.08, 0.41, 9.4, 10.2, 10.8], "optB88-vdW": [0.05, 0.31, 10.5, 11.1, 11.5], "RPBE": [-0.03, 0.23, 11.3, 11.8, 12.2], "log10_prefactor": 13.8}, {"step": "Ni(tmeda)Cl2* + Al* → Ni(tmeda)Cl* + AlCl*", "values": "as above"}, {"step": "Ni(tmeda)Cl2* → Ni(tmeda)Cl2(g)", "rev-vdW-DF2": [5.21, 5.21, -37.2, -27.6, -21.0], "r²SCAN+rVV10": [4.85, 4.85, -33.4, -24.5, -18.3], "optB88-vdW": [5.31, 5.31, -38.3, -28.6, -21.8], "RPBE": [3.3, 3.3, -16.9, -10.9, -6.7], "log10_prefactor": 18.1}], "Al(CH3CH(CH2)CH3)3*": [{"step": "Al(CH3CH(CH2)CH3)3* → Al(CH3CH(CH2)CH3)2* + CH3CH(CH2)CH3*", "values": "as above"}, {"step": "Al(CH3CH(CH2)CH3)3* → Al(CH3CH(CH2)CH3)3(g)", "rev-vdW-DF2": [1.78, 1.78, 0.2, 3.5, 5.8], "r²SCAN+rVV10": [1.91, 1.91, -1.2, 2.4, 4.8], "optB88-vdW": [1.93, 1.93, -1.4, 2.2, 4.6], "RPBE": [-0.15, 0.0, 13.0, 13.1, 13.1], "log10_prefactor": 19.2}, {"step": "Al(CH3CH(CH2)CH3)3* + Ni(tmeda)Cl2* → Al(CH3CH(CH2)CH3)3Cl* + Ni(tmeda)Cl*", "note": "Its top isn't a converged saddle, but is held where a learned potential's was.", "rev-vdW-DF2": [0.0, 1.44, -1.3, 1.4, 3.4], "r²SCAN+rVV10": [0.02, 1.68, -3.9, -0.7, 1.6], "optB88-vdW": [-0.03, 1.29, 0.2, 2.7, 4.5], "RPBE": [-0.34, 1.16, 1.7, 3.9, 5.5], "log10_prefactor": 14.1}], "tmeda*": [{"step": "tmeda* → tmeda(g)", "values": "as above"}, {"step": "tmeda* → CH3N(CH2)CH2CH2N(CH3)CH3* + H*", "rev-vdW-DF2": [-0.66, 1.21, 2.1, 4.0, 5.4], "r²SCAN+rVV10": [-0.7, 1.26, 1.6, 3.5, 5.0], "optB88-vdW": [-0.74, 1.25, 1.7, 3.7, 5.0], "RPBE": [-0.55, 1.35, 0.7, 2.8, 4.4], "bonds_at_the_saddle": "C–H 1.50 Å", "log10_prefactor": 14.7}, {"step": "tmeda* → CH3N(CH3)CH2CHN(CH3)CH3* + H*", "rev-vdW-DF2": [-0.69, 1.23, 1.5, 3.5, 4.9], "r²SCAN+rVV10": [-0.77, 1.24, 1.3, 3.4, 4.8], "optB88-vdW": [-0.73, 1.3, 0.7, 2.8, 4.3], "RPBE": [-0.51, 1.4, -0.3, 2.0, 3.6], "bonds_at_the_saddle": "C–H 1.52 Å", "log10_prefactor": 14.3}], "CH3CH(CH2)CH3*": [{"step": "CH3CH(CH2)CH3* → CH3C(CH2)CH3* + H*", "values": "as above"}]}, "the_precursor_alone": {"about": "One dose and purge of the precursor on the clean face at 400 °C, in rev-vdW-DF2's simulation.", "gases_given_off_less_taken_up_per_nm2": {"HCl(g)": 28, "Ni(tmeda)Cl2(g)": -23, "tmeda(g)": 15, "CH3N(CH3)CH2CHNCH3(g)": 7.4, "H2(g)": 3.1, "AlCl3(g)": 3.1, "CH3N(CH3)CH2CH2NCH2(g)": 0.76}, "left_on_each_nm2": {"Ni*": 12, "C*": 8.1, "AlCl3*": 3.0, "Cl*": 0.87}, "one_of_its_routes": "Ni(tmeda)Cl2(g) → Ni(s) + 1/2 tmeda(g) + 1/2 CH3N(CH3)CH2CHNCH3(g) + 2 HCl(g) + 1/2 C*", "steps": [{"step": "Ni(tmeda)Cl2(g) → Ni(tmeda)Cl2*", "values": "as above"}, {"step": "Ni(tmeda)Cl2* → Ni(CH3N(CH2)CH2CH2N(CH3)CH3)Cl2* + H*", "times": "1/2", "rev-vdW-DF2": [-0.83, 1.05, 3.6, 5.2, 6.3], "r²SCAN+rVV10": [-0.92, 1.05, 3.5, 5.1, 6.3], "optB88-vdW": [-0.9, 1.11, 2.9, 4.6, 5.9], "RPBE": [-0.69, 1.22, 1.7, 3.6, 5.0], "bonds_at_the_saddle": "C–H 1.48 Å", "log10_prefactor": 14.4}, {"step": "Ni(CH3N(CH2)CH2CH2N(CH3)CH3)Cl2* → NiCl2* + CH3N(CH2)CH2CH2N(CH3)CH3*", "times": "1/2", "rev-vdW-DF2": [0.18, 0.82, 6.8, 8.2, 9.2], "r²SCAN+rVV10": [0.29, 0.93, 5.6, 7.3, 8.4], "optB88-vdW": [0.2, 0.83, 6.7, 8.1, 9.2], "RPBE": [0.11, 0.51, 10.0, 10.9, 11.5], "bonds_at_the_saddle": "Ni–N 3.78 Å", "log10_prefactor": 15.4}, {"step": "Ni(tmeda)Cl2* → NiCl2* + tmeda*", "times": "1/2", "values": "as above"}, {"step": "CH3N(CH2)CH2CH2N(CH3)CH3* → CH3N(CH3)CH2CH2NCH3* + CH2*", "times": "1/2", "rev-vdW-DF2": [-1.1, 1.0, 4.3, 6.0, 7.2], "r²SCAN+rVV10": [-1.17, 0.94, 5.0, 6.6, 7.7], "optB88-vdW": [-1.16, 0.91, 5.2, 6.8, 7.9], "RPBE": [-1.16, 0.97, 4.7, 6.4, 7.5], "bonds_at_the_saddle": "C–N 2.42 Å", "log10_prefactor": 14.8}, {"step": "tmeda* → tmeda(g)", "times": "1/2", "values": "as above"}, {"step": "CH3N(CH3)CH2CH2NCH3* → CH3N(CH3)CH2CHNCH3* + H*", "times": "1/2", "rev-vdW-DF2": [-0.66, 0.88, 5.7, 7.0, 8.0], "r²SCAN+rVV10": [-0.72, 0.95, 4.9, 6.4, 7.4], "optB88-vdW": [-0.74, 0.86, 5.8, 7.2, 8.1], "RPBE": [-0.53, 0.89, 5.5, 6.9, 7.9], "bonds_at_the_saddle": "C–H 1.79 Å", "log10_prefactor": 14.8}, {"step": "CH3N(CH3)CH2CHNCH3* → CH3N(CH3)CH2CHNCH3(g)", "times": "1/2", "rev-vdW-DF2": [3.45, 3.45, -15.4, -9.2, -4.8], "r²SCAN+rVV10": [3.74, 3.74, -18.5, -11.7, -7.0], "optB88-vdW": [3.56, 3.56, -16.5, -10.1, -5.6], "RPBE": [1.77, 1.77, 2.5, 5.6, 7.7], "log10_prefactor": 21.2}, {"step": "NiCl2* → NiCl* + Cl*", "rev-vdW-DF2": [-0.15, 0.16, 10.9, 11.2, 11.5], "r²SCAN+rVV10": [-0.08, 0.22, 10.3, 10.8, 11.0], "optB88-vdW": [-0.17, 0.16, 11.0, 11.3, 11.5], "RPBE": [-0.2, 0.15, 11.1, 11.3, 11.5], "bonds_at_the_saddle": "Ni–Cl 2.92 Å", "log10_prefactor": 12.7}, {"step": "NiCl* → Ni* + Cl*", "rev-vdW-DF2": [-0.03, 0.32, 9.2, 9.8, 10.2], "r²SCAN+rVV10": [0.07, 0.41, 8.3, 9.0, 9.5], "optB88-vdW": [-0.06, 0.31, 9.3, 9.9, 10.3], "RPBE": [-0.04, 0.34, 9.0, 9.6, 10.1], "bonds_at_the_saddle": "Ni–Cl 2.93 Å", "log10_prefactor": 12.6}, {"step": "CH2* → CH* + H*", "times": "1/2", "rev-vdW-DF2": [0.05, 1.64, -2.3, 0.5, 2.5], "r²SCAN+rVV10": [0.01, 1.76, -3.5, -0.5, 1.6], "optB88-vdW": [0.02, 1.67, -2.6, 0.3, 2.3], "RPBE": [0.07, 1.71, -3.0, -0.1, 2.0], "bonds_at_the_saddle": "C–H 1.61 Å", "log10_prefactor": 15.0}, {"step": "CH* → C* + H*", "times": "1/2", "rev-vdW-DF2": [-0.13, 1.45, -1.0, 1.5, 3.3], "r²SCAN+rVV10": [-0.22, 1.47, -1.2, 1.3, 3.1], "optB88-vdW": [-0.16, 1.49, -1.5, 1.1, 2.9], "RPBE": [0.04, 1.63, -3.0, -0.1, 1.9], "bonds_at_the_saddle": "C–H 1.73 Å", "log10_prefactor": 14.2}, {"step": "Cl* + H* → HCl(g)", "times": "2", "note": "No minimum was found for HCl*, whose pieces stand for it.", "rev-vdW-DF2": [2.56, 2.56, -11.8, -7.1, -3.9], "r²SCAN+rVV10": [2.76, 2.76, -13.9, -8.9, -5.4], "optB88-vdW": [2.67, 2.67, -13.0, -8.1, -4.7], "RPBE": [2.1, 2.1, -6.9, -3.1, -0.4], "log10_prefactor": 15.4}, {"step": "Ni* → Ni(s)", "values": "as above"}]}, "by_thermodynamics": {"about": "Each reactant's most favourable overall reaction by itself or with the film, whatever its rate, among the calculated solids and this network's gases, by rev-vdW-DF2's free energy at 300 °C.", "Ni(tmeda)Cl2": {"reaction": "49/6 NiAl(s) + Ni(tmeda)Cl2(g) → 11/6 Ni5Al3(s) + 2/3 AlCl3(s) + 2 AlN(s) + 2 C(s) + 4 CH4(g)", "electronic energy, and free energy at 200, 300 and 400 °C with each gas at 1 bar, in eV": {"rev-vdW-DF2": [-8.1, -10.18, -10.52, -10.87], "r²SCAN+rVV10": [-7.66, -9.73, -10.08, -10.42], "optB88-vdW": [-8.83, -10.91, -11.26, -11.6], "RPBE": [-7.1, -9.17, -9.52, -9.86]}, "agreement": "The functionals agree on the sign at 300 °C, where they differ by up to 1.74 eV, or 17% of its mean size."}, "Al(CH3CH(CH2)CH3)3": {"reaction": "2 NiAl(s) + Al(CH3CH(CH2)CH3)3(g) → Ni2Al3(s) + 21/4 C(s) + 27/4 CH4(g)", "electronic energy, and free energy at 200, 300 and 400 °C with each gas at 1 bar, in eV": {"rev-vdW-DF2": [-3.13, -6.94, -7.64, -8.32], "r²SCAN+rVV10": [-3.15, -6.96, -7.66, -8.35], "optB88-vdW": [-3.13, -6.94, -7.64, -8.32], "RPBE": [-3.36, -7.17, -7.88, -8.56]}, "agreement": "The functionals agree on the sign at 300 °C, where they differ by up to 0.24 eV, or 3% of its mean size."}}, "decomposition_in_the_gas": {"method": "Single points in Gaussian bases in our DFT code, on PBE0-D3(BJ) structures, for the single steps that a search with the learned potential OrbMol-v2 found likeliest. Saddles have transition-state theory's rates, and bonds that break without one a ceiling, from rejoining at every collision. The rates are for 10 Pa of the vapour in 100 Pa of N2, and are forward ones alone, so less is lost where the products rejoin. Surfaces, chains and routes of several steps aren't counted, and can be far faster. Against 5 measured rates of silanes' and aluminium alkyls' eliminations at high pressure, the rates were off by a mean factor of 18.1 in ωB97M-V, 19.8 in PBE0-D3(BJ) and 86.0 in r²SCAN-D4. As free-energy barriers, in ωB97M-V, 8 differences between them of over 0.2 eV (0.68 on average) were 29% off, and 100% had the right sign. So ωB97M-V missed our pass mark (tenfold, with differences under 50% off and 85% right in sign). No transition metal's rate was checked, nor the slowing at low pressure. These rates aren't in the simulation.", "Ni(tmeda)Cl2": {"fastest_at_400_°C": "Ni(tmeda)Cl2 → NiCl2 + tmeda", "doubts": ["Some of these results are doubtful; see the notes after them."], "log10 of a ceiling on the calculated channels' forward rate per second at 200, 300 and 400 °C": {"ωB97M-V": [-6.5, -2.2, 0.9], "PBE0-D3(BJ)": [-5.7, -1.5, 1.4], "r²SCAN-D4": [-5.7, -1.4, 1.5], "ωB97M(2)": [-7.6, -3.0, 0.1], "CCSD(T)": [-9.4, -4.5, -1.1]}, "notes_on_the_results": {"doubts": ["ωB97M-V's energy of Ni(tmeda)Cl2 → NiCl2 + tmeda is 26 kJ/mol below CCSD(T)'s 269 (both electronic), so the main value is unsure."]}}, "Al(CH3CH(CH2)CH3)3": {"fastest_at_400_°C": "Al(CH3CH(CH2)CH3)3 → AlH(CH3CH(CH2)CH3)2 + CH3C(CH2)CH3", "doubts": ["Some of these results are doubtful; see the notes after them."], "log10 of the calculated channels' forward rate per second at 200, 300 and 400 °C": {"ωB97M-V": [1.4, 3.6, 5.1], "PBE0-D3(BJ)": [2.2, 4.3, 5.7], "r²SCAN-D4": [3.6, 5.4, 6.4], "ωB97M(2)": [1.1, 3.3, 4.9], "CCSD(T)": [1.1, 3.3, 4.9]}, "notes_on_the_results": {"doubts": ["This molecule is one of the check's. At 140 °C and high pressure, ωB97M-V's rate for single molecules is 280 times too fast."]}}}}, "simulated_growth": {"about": "Simulated every 25 °C. Growth is the metal's atoms a nm² in the last cycle, and counts from 0.15. It's unlimited, as in chemical vapour deposition, if it's over 30 or if a dose of the precursor by itself still deposits over a quarter as much after 200 to 1,900 s of it, on the shared steps, which lack any traps or routes that this cycle's add. That deposit may then still be changing, by tenfold or more. What one reactant deposits otherwise is named at about that share, and etching is a net loss of the metal. Such rates assume an endless supply of gas. Self-limited growth needn't be saturated, since the cycle may clear the residues that stop a reactant by itself. A window is where growth is self-limited, the metal's share of the deposit is within 9 at.% of the film's, the precursor doesn't go on depositing with its residues, and no foreign solid is named. One is named only if it's favoured at the end of every dose (in unlimited growth, of the precursor's), among the elements and the incomplete set of compounds, nearly all binary, that were calculated. The face also has to hold over one atom a nm² of each of its foreign elements, even if only in whole ligands, so a solid may be favoured within a window too. Of several, the one that gains most for each of its atoms is named, though another may be more stable. Where the cycles swing, and no solid passes that test in all of them, one that passes it in over half of them is named. Wherever growth passed those tests as self-limited, up to five cycles were also run with the precursor's dose 100 times as long, and likewise with that of any co-reactant with Al or Zn. The precursor's part of a deposit is its metal, and that co-reactant's is all the rest. Unless that part was then under 4.5 atoms a nm², or under 7.5 times the usual growth, whole runs followed with the dose 10 and 100 times as long, and one that swings gives its mean. A rise from one length to the next is steep if each usual dose's length adds over 0.15 atoms a nm², and over a quarter of the usual growth. Growth doesn't count as self-limited where that part passes 45 atoms a nm² (80 for the precursor on a metal, with a co-reactant of Si or B, or with one of Al or Zn where the precursor alone deposits under 0.15) with or after a steep rise, even if it then levels off. Where the hundredfold dose gave under 45, but over 13.5 and over 22.5 times the usual growth, a dose 1,000 times as long was run too, which counts only if its own rise is steep. All those runs start from the clean face, which a longer dose can poison sooner, so a rise can be missed. The amounts are given up to 400 °C, and not for the further runs. All four functionals put every checked deposition from a halide, a carbonyl or RuO4 too far uphill, by about half of its enthalpy's mean size, so a lack of growth, or etching, may be false even where they agree.", "doubt": "Any metal from the precursor by itself grows at this compound face's rates, though it would soon cover the face, so such growth may be false. As the precursor lands, a ligand already lets go of much of its hold on the metal, so its binding includes that, and its first barriers aren't those of the whole molecule. Whether a search finds such a form is partly chance, and can make similar precursors' binding differ by over 2 eV. The precursor's carbon has no sink in the model's main runs, so any that stays shuts the face, and limits the growth by assumption. A lack of deposition by the precursor alone, or a window's upper end, is therefore no sign that it's stable. In the other limit, if its carbon can also become graphite with no barrier, which may be too easy, the precursor alone first goes on depositing at 350 °C in rev-vdW-DF2. Only bare C atoms and chains become graphite, so any other fragments can jam the face, and delay that by over 100 K. Each functional takes free Ni(tmeda)Cl2 at its own lowest spin, with 0 unpaired electrons in rev-vdW-DF2, but 2 in r²SCAN+rVV10 and 2 in RPBE. On the face they all began from rev-vdW-DF2's spin, so one that favours another may bind it too weakly, by up to several tenths of an eV. At 375 °C in rev-vdW-DF2; 400 °C in r²SCAN+rVV10; 400 °C in optB88-vdW the cycles don't settle, but swing, and their mean is given. Such swings need the model's uniform layer, and may not be real. In rev-vdW-DF2 at 400 °C a dose converts or removes nearly all of the main solid in the one layer within reach, so with a deeper reach it might go on. Near or below the simulated amounts of C*, DFT's layers rebuild the face or react, so their saturation is unsure, and a real face may go on reacting.", "rev-vdW-DF2": {"outcomes": {"50 °C": "the cycles deposit an excess of the co-reactant's metal, with solid C favoured; the co-reactant by itself, from the clean face, goes on depositing its own metal", "75 to 350 °C": "no growth of NiAl, with solid C favoured; the co-reactant by itself, from the clean face, goes on depositing its own metal", "375 °C": "growth, off the film's composition, with solid C favoured; the co-reactant by itself, from the clean face, goes on depositing its own metal", "400 to 550 °C": "the cycles deposit an excess of the co-reactant's metal, off the film's composition, with solid C favoured; a dose converts or removes nearly all of the main solid within reach, so the amounts may depend on that assumed depth; the co-reactant by itself, from the clean face, goes on depositing its own metal", "575 to 625 °C": "unlimited growth, off the film's composition, with solid C favoured; a dose converts or removes nearly all of the main solid within reach, so the amounts may depend on that assumed depth; the co-reactant by itself, from the clean face, goes on depositing its own metal; the precursor by itself deposits more if its residues can form Ni3C (which is unstable to its elements at 300 °C, and so stands for an impure film)", "650 °C": "unlimited growth, off the film's composition, with solid C favoured; a dose converts or removes nearly all of the main solid within reach, so the amounts may depend on that assumed depth; the co-reactant by itself, from the clean face, goes on depositing its own metal"}, "°C": [100, 150, 200, 250, 300, 350, 400], "Ni in a cycle": [0, 0.021, 0, 0, 0, 0.088], "Al in a cycle": [0, -0.014, 0, 0, 0, 0.13, 17000], "Ni from the precursor alone, with no sink for its carbon": [0, -0.018, 0.011, 0.011, 0, 0, 0], "Ni from the precursor alone, if its residues can form solids, and its carbon graphite, with no barrier": [0, -0.018, 0.011, 0.024, 0.074, 0.17, 8.1], "atoms from Al(CH3CH(CH2)CH3)3 alone, in one dose after a long exposure of the clean face": [43, 180, 280, 460, 3600, 20000, 79000], "still_changing_in_the_last_cycle": "50 and 150 °C", "earlier_cycles_that_did_grow_where_the_last_doesn't,_if_ten_or_more": {"175 °C": 10, "200 °C": 10}, "where_the_layer_swings_from_cycle_to_cycle_so_that_the_last_ones'_mean_is_given": "375 to 400 °C", "C left in broken ligands by its first dose": [7.3, 8.1, 7.2, 5.2, 2.5, 2.1, 8.2], "at_350_°C_where_the_cycles_give_no_growth": {"left_on_each_nm2": {"C*": 4.7, "Al*": 4.0, "Al(CH3CH(CH2)CH3)*": 3.2, "CH2C(C)CH2*": 2.0}, "most_limiting_step": "None was confirmed. Making CH2* → CH* + H* ten times faster both ways raises the growth a few cycles later from 0.087 to 0.18, the most of 27 tried that pile up no residue, but that gain fades. Over the last 20 of 200 more cycles the mean growth is 0.091 with that haste, and 0.077 without. No other step was followed so long."}}, "r²SCAN+rVV10": {"°C": [100, 150, 200, 250, 300, 350, 400], "Ni in a cycle": [0, 0.0052, 0.035, 0.12, 0, 0.0082, 1.4], "Al in a cycle": [0, 0, 2.2, 7.5, 0.017, 0.19, 1800], "Ni from the precursor alone, with no sink for its carbon": [-0.0068, 0.0095, 0.019, 0, 0.029, 0.019, 0], "Ni from the precursor alone, if its residues can form solids, and its carbon graphite, with no barrier": [-0.0068, 0.0095, 0.019, 0, 0.03, 0.098, 0.58], "atoms from Al(CH3CH(CH2)CH3)3 alone, in one dose after a long exposure of the clean face": [26, 110, 490, 620, 1500, 14000, 74000], "still_changing_in_the_last_cycle": "50 and 175 to 325 °C", "earlier_cycles_that_did_grow_where_the_last_doesn't,_if_ten_or_more": {"50 °C": 59, "75 °C": 11, "225 °C": 65, "275 °C": 27, "300 °C": 21, "325 °C": 10}, "where_the_layer_swings_from_cycle_to_cycle_so_that_the_last_ones'_mean_is_given": "400 °C", "C left in broken ligands by its first dose": [9.8, 9.6, 8.1, 4.7, 2.6, 2.3, 3.6], "at_350_°C_where_the_cycles_give_no_growth": {"left_on_each_nm2": {"Al*": 8.8, "C*": 3.6, "Al(CH3CH(CH2)CH3)*": 3.2, "CH2C(C)CH2*": 1.7}, "most_limiting_step": "Ni(tmeda)Cl2* + Al* → Ni(tmeda)Cl* + AlCl*, in the dose and purge of Ni(tmeda)Cl2. Its barrier on the bare face is 0.74 eV. Made ten times faster both ways, it raises the growth a few cycles later from 0.0081 to 0.022, the most of 33 tried that pile up no residue. Over the last 20 of 200 more cycles the mean growth is 0.018 with that haste, and 0.0075 without."}}, "optB88-vdW": {"outcomes": {"50 °C": "growth, off the film's composition, with solid AlN favoured; the co-reactant by itself, from the clean face, goes on depositing its own metal", "75 to 325 °C": "no growth of NiAl, with solid C favoured; the co-reactant by itself, from the clean face, goes on depositing its own metal", "350 to 375 °C": "growth, off the film's composition, with solid C favoured; the co-reactant by itself, from the clean face, goes on depositing its own metal", "400 to 425 °C": "the cycles deposit an excess of the co-reactant's metal, off the film's composition, with solid C favoured; a dose converts or removes nearly all of the main solid within reach, so the amounts may depend on that assumed depth; the co-reactant by itself, from the clean face, goes on depositing its own metal", "450 °C": "the cycles deposit an excess of the co-reactant's metal, off the film's composition, with solid C favoured; the co-reactant by itself, from the clean face, goes on depositing its own metal", "475 to 550 °C": "the equations couldn't be integrated", "575 to 600 °C": "the cycles deposit an excess of the co-reactant's metal, off the film's composition, with solid C favoured; a dose converts or removes nearly all of the main solid within reach, so the amounts may depend on that assumed depth; the co-reactant by itself, from the clean face, goes on depositing its own metal", "625 to 650 °C": "unlimited growth, off the film's composition, with solid C favoured; a dose converts or removes nearly all of the main solid within reach, so the amounts may depend on that assumed depth; the co-reactant by itself, from the clean face, goes on depositing its own metal"}, "°C": [100, 150, 200, 250, 300, 350, 400], "Ni in a cycle": [0, 0, 0, 0, 0, 0.16, 0.64], "Al in a cycle": [0, 0, 0, 0.013, 0, 0.24, 2800], "Ni from the precursor alone, with no sink for its carbon": [0, -0.019, 0.011, 0.021, 0, 0, 0], "Ni from the precursor alone, if its residues can form solids, and its carbon graphite, with no barrier": [0, -0.019, 0.011, 0.024, 0.072, 0.29, 2.1], "atoms from Al(CH3CH(CH2)CH3)3 alone, in one dose after a long exposure of the clean face": [27, 210, 240, 450, 3000, 11000, 46000], "still_changing_in_the_last_cycle": "50, 250 and 325 to 375 °C", "earlier_cycles_that_did_grow_where_the_last_doesn't,_if_ten_or_more": {"150 °C": 21, "175 °C": 14, "200 °C": 14, "225 °C": 10}, "where_the_layer_swings_from_cycle_to_cycle_so_that_the_last_ones'_mean_is_given": "400 and 450 °C", "C left in broken ligands by its first dose": [7.5, 4.5, 4.2, 3.2, 0.94, 1.1, 2.8]}, "RPBE": {"outcomes": {"50 to 300 °C": "no growth of NiAl", "325 °C": "self-limited growth, off the film's composition", "350 to 575 °C": "growth, off the film's composition; the co-reactant by itself, from the clean face, goes on depositing its own metal", "600 to 650 °C": "growth, off the film's composition, with solid C favoured; the co-reactant by itself, from the clean face, goes on depositing its own metal; the precursor by itself deposits more if its residues can form Ni3C (which is unstable to its elements at 300 °C, and so stands for an impure film)"}, "°C": [100, 150, 200, 250, 300, 350, 400], "Ni in a cycle": [0, 0, 0.029, 0.083, 0.15, 0.21, 0.29], "Al in a cycle": [0, 0, 0, 0, 0, 0, 0], "Ni from the precursor alone, with no sink for its carbon": [0, 0.0077, 0, 0, 0, 0.0055, 0], "Ni from the precursor alone, if its residues can form solids, and its carbon graphite, with no barrier": [0, 0.0077, 0, 0, 0, 0.0055, 0], "atoms from Al(CH3CH(CH2)CH3)3 alone, in one dose after a long exposure of the clean face": [0.0054, 0.02, 0.059, 0.09, 0.12, 0.16, 0.2], "atoms a nm² in a cycle with longer doses of Al(CH3CH(CH2)CH3)3": {"325 °C": {"times as long": [1, 10, 100], "Ni": [0.19, 1.4, 8.5], "Al": [-0.011, 0.59, 8.4]}}, "still_changing_in_the_last_cycle": "75 °C", "earlier_cycles_that_did_grow_where_the_last_doesn't,_if_ten_or_more": {"175 °C": 12}, "C left in broken ligands by its first dose": [0, 0, 0, 0, 0, 0, 0], "at_300_°C_where_the_cycles_give_no_growth": {"left_on_each_nm2": {"Ni*": 12, "NiCl2*": 2.8, "NiCl*": 0.82, "Cl*": 0.32}, "most_limiting_step": "Al(CH3CH(CH2)CH3)3* → Al(CH3CH(CH2)CH3)2* + CH3CH(CH2)CH3*, in the dose and purge of Al(CH3CH(CH2)CH3)3. Its barrier on the bare face is 0.00 eV. Made ten times faster both ways, it raises the growth a few cycles later from 0.15 to 0.4, the most of 12 tried that pile up no residue. Over the last 20 of 200 more cycles the mean growth is 0.39 with that haste, and 0.14 without."}}, "rev-vdW-DF2, if every adsorbate crowds every other": {"50 °C": "no growth of NiAl; the co-reactant by itself, from the clean face, goes on depositing its own metal", "75 °C": "no growth of NiAl, with solid C favoured; the co-reactant by itself, from the clean face, goes on depositing its own metal", "100 to 125 °C": "no growth of NiAl; the co-reactant by itself, from the clean face, goes on depositing its own metal", "150 to 350 °C": "no growth of NiAl, with solid C favoured; the co-reactant by itself, from the clean face, goes on depositing its own metal", "375 to 500 °C": "unlimited growth, off the film's composition, with solid C favoured; the co-reactant by itself, from the clean face, goes on depositing its own metal", "525 to 650 °C": "unlimited growth, off the film's composition, with solid C favoured; the co-reactant by itself, from the clean face, goes on depositing its own metal; the precursor by itself deposits more if its residues can form Ni3C (which is unstable to its elements at 300 °C, and so stands for an impure film)"}, "rev-vdW-DF2, if a metal atom can join or leave the film with one halogen, as at a kink": {"50 °C": "the cycles deposit an excess of the co-reactant's metal, with solid C favoured; the co-reactant by itself, from the clean face, goes on depositing its own metal", "75 to 350 °C": "no growth of NiAl, with solid C favoured; the co-reactant by itself, from the clean face, goes on depositing its own metal", "375 °C": "growth, off the film's composition, with solid C favoured; the co-reactant by itself, from the clean face, goes on depositing its own metal", "400 to 550 °C": "the cycles deposit an excess of the co-reactant's metal, off the film's composition, with solid C favoured; a dose converts or removes nearly all of the main solid within reach, so the amounts may depend on that assumed depth; the co-reactant by itself, from the clean face, goes on depositing its own metal", "575 to 625 °C": "unlimited growth, off the film's composition, with solid C favoured; a dose converts or removes nearly all of the main solid within reach, so the amounts may depend on that assumed depth; the co-reactant by itself, from the clean face, goes on depositing its own metal; the precursor by itself deposits more if its residues can form Ni3C (which is unstable to its elements at 300 °C, and so stands for an impure film)", "650 °C": "unlimited growth, off the film's composition, with solid C favoured; a dose converts or removes nearly all of the main solid within reach, so the amounts may depend on that assumed depth; the co-reactant by itself, from the clean face, goes on depositing its own metal"}}, "one_simulated_cycle": {"about": "The mean of the last 25 of the 100 cycles, which swing, of rev-vdW-DF2's simulation at 375 °C, on each nm². Only the largest amounts are given.", "doses": [{"dose": "Ni(tmeda)Cl2", "gases_given_off_less_taken_up": {"Ni(tmeda)Cl2(g)": -0.33, "tmeda(g)": 0.29, "AlCl(g)": 0.098, "Al(CH3CH(CH2)CH3)2Cl(g)": 0.09, "Al(CH3CH(CH2)CH3)Cl2(g)": 0.087, "H2(g)": 0.074, "CH3N(CH3)CH2CHNCH3(g)": 0.028}, "left_after_its_purge": {"C*": 8.4, "Al*": 4.1, "Al(CH3CH(CH2)CH3)*": 2.9, "CH2C(C)CH2*": 0.32, "AlCl*": 0.3}, "change_in_solids": {"Ni2Al3(s)": 0.15, "NiAl3(s)": -0.093, "Ni3Al4(s)": 0.04}}, {"dose": "Al(CH3CH(CH2)CH3)3", "gases_given_off_less_taken_up": {"CH3C(CH2)CH3(g)": 2.4, "H2(g)": 1.2, "Al(CH3CH(CH2)CH3)3(g)": -1.0, "Al(CH3CH(CH2)CH3)2Cl(g)": 0.11, "Al(CH3CH(CH2)CH3)Cl2(g)": 0.083, "AlCl(g)": 0.021, "CH3CCH(g)": 0.012}, "left_after_its_purge": {"C*": 8.4, "Al*": 4.8, "Al(CH3CH(CH2)CH3)*": 3.1, "CH2C(C)CH2*": 0.31}, "change_in_solids": {"NiAl3(s)": 0.1, "Ni3Al4(s)": -0.032}}]}, "simulated_window_up_to_400_°C": {"rev-vdW-DF2": "none", "r²SCAN+rVV10": "none", "optB88-vdW": "none", "RPBE": "none", "agreement": "No functional has one.", "rev-vdW-DF2, if every adsorbate crowds every other": "none", "rev-vdW-DF2, if the steps whose tops weren't found have no barrier": "none", "rev-vdW-DF2, if a metal atom can join or leave the film with one halogen, as at a kink": "none", "self-limited growth, without the window's other conditions": {"rev-vdW-DF2": "none", "r²SCAN+rVV10": "none", "optB88-vdW": "none", "RPBE": "325 °C"}}}